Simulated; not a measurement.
{"formula": "Na5FeO4", "space_group": "Pbca", "property": "orbital make-up of the electronic states", "method": {"name": "r²SCAN+U (U = 2.5 eV on Fe), with Löwdin's projections of the states", "program": "our DFT code", "known_error": "In our tests on eleven compounds of Cr to Ni, VASP's U, which acts on other orbitals than our DFT code's, gave the d states 1 to 9 points more of the valence edge, in one made the lowest empty state another band's, and moved the d states' centre up by up to 0.4 eV and the anion's p down by up to 0.6 in the five where those were compared, while another choice of orbitals often changes a share by 10 to 60% of itself."}, "notes": ["Our DFT code projects the states on free atoms' orbitals, made orthogonal by Löwdin's method, and our own script averages over energy, so counts and shares are approximate.", "A shell's centre is the mean energy of the middle 80% of its filled states, over all its element's atoms, and its marks are the means around their 10% and 90% points. Its count includes its share of the bonds, so a formally empty shell has one too.", "What a shell has below the lowest energy that is counted, as in the 2s bands of N, O and F, is left out, so its count can be short.", "Energies are from the valence-band top, and states are counted down to −12 eV. A shell may have gaps between its marks, so its centre is a mean and needn't be a level. Weight in a distant band can pull a mark far out, and the centre too.", "The U lowers the filled states of the shell that it acts on and raises the empty ones, so these figures depend on its size.", "The shares of the highest filled and the lowest empty state are means over any states that are degenerate with them. Those within 0.3 eV can differ, since a flatter band nearby can outweigh that state.", "The remaining notes are on the crystal's structure and ground state.", "In our tests on oxides, the gap in r²SCAN with a U missed measured ones by 0.5 eV on average, and was about as often too wide as too narrow.", "r²SCAN+U can choose the wrong magnetic order, or give one to a crystal that really has none."], "caution": "Some of these results are doubtful; see the notes after them.", "structure": {"cell": {"a": 5.934, "b": 17.949, "c": 10.314}, "sites": [["Na", "8c", 0.0696, 0.1395, 0.2009], ["Na", "8c", 0.079, 0.0653, 0.939], ["Na", "8c", 0.0915, 0.5015, 0.163], ["Na", "8c", 0.1089, 0.6709, 0.8282], ["Na", "8c", 0.1094, 0.7485, 0.5823], ["Fe", "8c", 0.1703, 0.1236, 0.46], ["O", "8c", 0.1455, 0.6211, 0.0505], ["O", "8c", 0.1981, 0.5446, 0.3675], ["O", "8c", 0.2408, 0.6251, 0.6373], ["O", "8c", 0.2377, 0.7124, 0.3733]], "relaxed_in": "r²SCAN+U (U = 2.5 eV on Fe)", "starting_structure": "a measured one from the Crystallography Open Database"}, "values": {"filled_shells": {"Fe 3d": {"electrons_per_atom": 5.8, "centre_eV": -4.65, "lower_mark_eV": -5.6, "upper_mark_eV": -0.9}, "O 2p": {"electrons_per_atom": 5.3, "centre_eV": -1.68, "lower_mark_eV": -3.2, "upper_mark_eV": -0.4}}, "shares_within_0.3_eV_of_the_valence_band_top_percent": {"O 2p": 78, "Fe 3d": 17, "the rest": 5}, "shares_within_0.3_eV_of_the_conduction_band_bottom_percent": {"Fe 3d": 4, "O 2p": 3, "the rest": 93}, "shares_of_the_highest_filled_state_percent": {"O 2p": 80, "Fe 3d": 17, "the rest": 3}, "shares_of_the_lowest_empty_state_percent": {"O 2p": 1, "the rest": 99}}, "ground_state": {"method": "r²SCAN+U", "program": "our DFT code", "energy_above_hull_meV_per_atom": 2, "magnetic_order": "antiferromagnetic", "kind_of_order_is_decided_in_this_method": false}, "notes_on_the_results": {"notes": ["The rest of the states lies in shells that aren't named, such as most elements' outer s, or in no orbital, as between the atoms. At the conduction-band bottom it is so large that the named shells are a poor description. Most metals' empty p shells aren't projected on, so their neighbours' counts and shares take in part of that weight.", "The remaining notes are on the crystal's structure and ground state.", "The magnetic order is undecided, since the lowest states are too close to rank with confidence."]}, "run_times": {"this_property": ["Our DFT code, r²SCAN+U single point with density of states (80 atoms, 45 k-points, 240-point k-mesh for the density of states, spin-polarised): 53 min on 16 vCPUs (Intel Xeon)."]}}